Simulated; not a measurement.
{"film": "amorphous In–Ga–Zn oxide (In:Ga:Zn = 1:4:1)", "defect": "one F in place of an O", "series": "F atoms in place of O in amorphous In–Ga–Zn oxide (In:Ga:Zn = 1:4:1), from site to site", "method": "Plane-wave PAW DFT in our DFT code, at the one k-point (¼, ¼, ¼) and at the film's own fixed lattice. r²SCAN found the structures, with the middle of a smooth cutoff at 330 eV in the searches and then at 540 eV. HSE06, DD-PBE0 and HISS are single points at those structures, at 510 eV. DD-PBE0 has 1/ε∞ = 0.294 of exact exchange, by the film's calculated ε∞, and HISS is a double range-separated hybrid. An even number of electrons was relaxed without spin, and then tested for a lower magnetic state in r²SCAN, but not in the hybrids. \"HSE06, relaxed\" is no single point, but has each structure converged again in HSE06. At each charge DFT relaxed starting structures about the site. Where a first round of those gave a form of the wanted sort, with an even number of electrons, a learned potential proposed more. The lowest form of that sort was taken, which needn't be the lowest in the cell. Where hops were searched, it then settled, step by step, into any lower minimum that it reaches with its charge kept, either over less than 0.2 eV or, if that minimum is no hop away, by a way no higher than its lowest hop. The film wasn't annealed about it. At +1 it's the ion F⁻ at the chosen O's site, or within 2.5 Å of it. At −1, r²SCAN searched for a form that traps two further electrons on metals, of which one lies within 4.2 Å of that site or of the ion. Where there is none, or the level (+1/−1) lies over the conduction edge, it's a shallow donor as far as this search shows, and any such trap is at most metastable. Its starts had the ion at or beside its site, so that form and level are for an ion that has had no time to diffuse away. Parting into a neutral vacancy and a distant ion is often lower, and is estimated apart, where both were calculated. That adds the vacancy's formation energy to that of the added ion that is its cell's lowest in r²SCAN, with no interaction or barrier. Charge 0 wasn't searched, since all three traps of one electron that we tested gave it to the band in a larger cell. A formation energy has the Fermi level at the same method's conduction edge, counts F from ½F₂ and O from ½O₂ at rest, and has Kumagai and Oba's correction for a charge's images. A level (q/q′) is the Fermi level at which those charges' lowest forms tie. Unless they say otherwise, levels are counted from the same method's conduction edge in the perfect cell, with its atoms at rest, so a positive one is in the band. The valence edge is that cell's highest filled level, and a level under it means that the holes would rather be in the band. Two charges' forms may lie at different places, and what is calculated from both then includes the energy of that move. The edges are from a 2×2×2 mesh through Γ. Electrons that spread over more than a quarter of the atoms are the band's, and give no value. Atoms' charges and spins, lengths and harmonic wavenumbers are r²SCAN's, the last with all but the defect's own atoms held. A free energy adds the ideal gases, those atoms' modes and an O₂'s spin states, less the chosen O's three modes for each O of the film that those atoms include or replace, and no other change in the film's vibrations or edges. To see whether the glass itself had relaxed, each of r²SCAN's forms was undone and relaxed, which can miss a gain. A form one hop away wasn't, and may include one. It's the end of a hop that was recorded, and others may end lower. In, Ga and Zn count as bonded to O, F or N within 2.65, 2.35 and 2.5 Å, and to Cl within 0.35 more. Two anions are bonded within 2.1 Å, or 2.3 with Cl. A metal's count of O leaves out an added O₂. Its bond to O is broken or made if it passes that length by 0.15 Å on both sides. Coordinates are in Å from the middle of the defect's anions, or from the O that has most of a lone hole, as are a form's distances to the chosen site and to other forms. The film's change leaves out any atom that is added or taken out, with its bonds.", "film's_making": "The film is modelled by 8 cubic, periodic and stoichiometric cells of 174 atoms, with no surface and no hydrogen of their own. A learned potential cooled each from a melt, at 10 K/ps from 1,900 to 700 K, at no pressure. r²SCAN relaxed the cells to zero pressure, though a cube keeps a shear stress of about 1 GPa, and aged them: it put a vacancy (neutral, and +2) or a proton at each O, or a hydride beside each metal atom, relaxed, undid that and relaxed again, and kept any form that was over 0.04 eV lower with no O–O or metal–metal bond. A wider search can still find lower ones. A sputtered or ALD film isn't made so, and its structure may differ.", "known_errors": "At 30 sites of ten such defects in three compositions, r²SCAN's search was repeated with up to twice the starts and other random shakes. Of their 55 forms, 51 kept their energy within 0.05 eV. The other four differed by 0.3 to 0.5 eV (20 to 35% of r²SCAN's mean gap), two each way, so a search can miss a lower form. The two that fell were among the five traps beside F or Cl, so the level (+1/−1) may well be too high, there by 0.15 eV. In cells four times as large, relaxed again in r²SCAN at the lower cutoff and with no new search, 55 formation energies moved by 0.13 eV, and 39 levels by 0.12 (root mean squares; both about 9% of that gap). Those of charged added O, of two holes and of two trapped electrons moved by up to 0.5. At the same structures, 16 r²SCAN levels differed in VASP by 0.04 eV, and 47 formation energies by 0.08 (root mean squares; 3 and 6% of that gap). From each method's conduction edge, 27 two-electron levels of added O, and of N, F or Cl in an O's place, lay on average 0.60 eV higher in r²SCAN than in the RPA with G₀W₀'s edge, and 0.42 higher in HSE06 (20 and 14% of G₀W₀'s gap). DD-PBE0's and HISS's differed from the RPA's by 2 and 4% of it (root mean squares).", "lab_check": "No energy or level of this defect in an amorphous film was compared with a measurement, so those and their trends with composition are unchecked. In crystals, the enthalpies of making ZnF₂ and GaF₃ from their metals' oxides and F₂, with O₂ given off, were compared with measured ones, at 298 K and with r²SCAN's harmonic modes. HSE06's were 2.5% off (0.05 eV for each F; a root mean square), within our bar of 0.2 eV, r²SCAN's and DD-PBE0's 3%, and HISS's 6%. In crystalline In₂O₃ and ZnO, r²SCAN's search found no form that traps further electrons. That agrees with measured films of In₂O₃ and (Mg,Zn)O, in which F is a shallow donor, though most of their F gives no carrier. HSE06's gap of amorphous InGaZnO₄ is 21% under measured ones, and DD-PBE0's and HISS's are 8 to 9% over.", "cell": {"atoms": "In12 Ga48 Zn12 O102", "side_Å": 12.87, "film's_density_g/cm³": 5.53}, "site": "cell 4, site 108 (Ga3), an O that was chosen at random, apart from its cell's others", "that_O_in_the_perfect_film": {"its_metals_(and_how_many_O_each_has)": "Ga at 1.88 Å (4 O), Ga at 1.89 Å (5 O), Ga at 2.00 Å (5 O)", "Bader_charge_e": -1.34, "electron's_potential_energy_over_the_mean_at_O_eV": -0.09, "atoms_within_3.5_Å_of_it_xyz": "O 0.00 0.00 0.00; Ga 0.17 1.62 0.93; Ga -1.33 -1.13 -0.71; Ga 1.09 -1.04 1.32; O 1.48 0.75 1.89; O 0.04 -2.48 0.50; O -2.13 0.30 -1.65; Zn -0.81 1.52 -2.16; O -1.55 2.15 1.41; O -0.46 -2.16 -2.07; O 0.70 2.98 -0.24; O 2.33 -1.63 -1.38; O 1.06 1.37 -2.66; Ga 0.94 -2.84 -1.08; Ga 2.30 0.04 -2.21; O -2.84 -0.74 1.76; O 0.48 -1.85 2.88"}, "cell's_gap_eV": {"r²SCAN": 1.89, "HSE06": 3.02, "DD-PBE0": 4.16, "HISS": 3.99, "HSE06, relaxed": 3.07}, "calculated_static_permittivity_in_the_correction": 11.9, "charges": [{"charge": "+1", "starting_structures": "23, of which 1 went to another place or bonding", "it_is": "a fluoride ion", "its_anions": [{"atom": "F", "its_metals_(and_how_many_O_each_has)": "Ga at 1.99 Å (4 O), Ga at 2.15 Å (4 O), Zn at 2.32 Å (4 O)", "Bader_charge_e": -0.81}], "from_the_chosen_site_Å": 0.37, "film's_change": {"furthest_move": "O by 1.22 Å", "move_over_0.5_Å": "3 O, 2 Ga and 2 Zn", "bonds_broken": "1 In–O, 3 Ga–O and 2 Zn–O", "bonds_made": "2 Ga–O and 2 Zn–O"}, "atoms_within_3.5_Å_xyz": "F 0.00 0.00 0.00; Ga 0.26 1.45 1.33; Ga -1.39 -1.61 -0.33; Zn -0.81 1.14 -1.85; O -2.12 -0.11 -1.27; O 1.45 0.29 2.06; O -0.27 -2.39 1.04; Ga 1.15 -1.52 1.85; O 0.75 2.75 0.08; O -1.56 1.80 1.62; O 1.08 1.13 -2.43; Ga 2.39 -0.15 -2.06; O 2.32 -1.81 -1.23; O -0.64 -2.60 -1.74; O 3.17 1.05 -0.86", "its_own_atoms'_wavenumbers_cm⁻¹": [376, 261, 208], "formation_energy_eV": {"r²SCAN": -0.94, "HSE06": -0.66, "DD-PBE0": -0.18, "HISS": -0.24, "HSE06, relaxed": -0.62}, "of_which_the_images'_correction_in_r²SCAN_eV": 0.09, "to_add_for_a_free_energy_eV": {"against": "1 bar of F₂ and 0.2 bar of O₂"}}, {"charge": "−1", "starting_structures": "47, of which 31 shared their charge with a band, or had no bond to hold it", "it_is": "a fluoride ion, with two electrons trapped near it", "its_anions": [{"atom": "F", "its_metals_(and_how_many_O_each_has)": "Ga at 1.92 Å (4 O), Zn at 2.08 Å (4 O)", "Bader_charge_e": -0.8}], "trapped_electrons": {"of_the_highest_filled_level": "Ga with 3 O has 22% (and gains 0.72 e), Ga with 3 O has 17% (and gains 0.50 e)", "closest_of_those_metals": "Ga–Ga at 2.73 Å, against 3.54 in the perfect film"}, "from_the_chosen_site_Å": 3.25, "film's_change": {"furthest_move": "Zn by 1.11 Å", "move_over_0.5_Å": "1 Zn, 2 O and 3 Ga", "bonds_broken": "2 Ga–O and 2 Zn–O", "bonds_made": "2 Ga–O and 3 Zn–O"}, "atoms_within_3.5_Å_xyz": "F 0.00 0.00 0.00; Ga 1.57 0.72 0.82; Zn -0.39 -0.71 -1.92; O -1.23 -1.62 1.51; O 0.60 2.43 0.46; O 1.74 -0.85 1.90; O 2.63 0.38 -0.62; O -0.23 1.21 -2.46; Zn -1.35 2.28 0.82; O -2.06 -1.72 -1.44; Ga 0.37 -2.04 2.26; Ga 0.32 2.81 -1.37; O 0.84 -2.24 -2.05; Ga -1.96 -0.17 2.55; O -2.73 1.16 1.45; Ga -1.94 -2.67 0.16; In 2.73 -1.49 -1.56", "its_own_atoms'_wavenumbers_cm⁻¹": [415, 288, 196], "trapped_electrons'_Kohn–Sham_level_from_the_conduction_edge_eV": {"r²SCAN": -1.1, "HSE06": -1.81, "DD-PBE0": -2.83, "HISS": -2.43, "HSE06, relaxed": -1.84}, "formation_energy_eV": {"r²SCAN": 0.74, "HSE06": 0.54, "DD-PBE0": 0.06, "HISS": 0.24, "HSE06, relaxed": 0.51}, "of_which_the_images'_correction_in_r²SCAN_eV": 0.1, "to_add_for_a_free_energy_eV": {"against": "1 bar of F₂ and 0.2 bar of O₂"}}], "between_the_charges'_forms_in_r²SCAN_Å": {"+1 and −1": 3.1}, "levels_from_the_conduction_edge_eV": {"(+1/−1)": {"r²SCAN": 0.84, "HSE06": 0.6, "DD-PBE0": 0.12, "HISS": 0.24, "HSE06, relaxed": 0.57}}, "stablest_of_these_charges_at_the_conduction_edge,_before_any_hop": {"r²SCAN": "+1", "HSE06": "+1", "DD-PBE0": "+1", "HISS": "+1", "HSE06, relaxed": "+1"}, "those_methods_agree_on_it": true, "notes": ["At charge +1, this is the form into which it settled while its hops were searched, 0.26 eV under the first search's lowest in r²SCAN. ", "At charge −1 the ion lies 3.2 Å from its site, so that form may be better seen as an added ion near a neutral vacancy.", "At charge +1, the film doesn't go back once the defect is undone, but in r²SCAN stays 0.18 eV over where it began.", "At charge −1, the film doesn't go back once the defect is undone, but in r²SCAN stays 0.07 eV over where it began.", "In r²SCAN, HSE06, DD-PBE0, HISS and relaxed HSE06 it's a shallow donor here, unless the ion can leave its site behind, and this form at −1 is at most metastable."], "note_on_the_runs": "A run of rough relaxations has up to four, with the time of all and the steps of the longest.", "run_times": ["rough r²SCAN relaxations of a search, in our DFT code, 43 runs (174 atoms): 77 to 2,096 s each on 4 vCPUs (AMD EPYC, AMD EPYC 9755, Intel Xeon).", "relaxations with a learned potential, and not DFT (174 atoms): 7 s on one shared H100.", "r²SCAN relaxation and single point, in our DFT code, 6 runs (174 atoms): 237 to 410 s each on 8 vCPUs (AMD EPYC, AMD EPYC 9755, Intel Xeon).", "single points in HSE06, DD-PBE0, HISS, with the search for lower states, in our DFT code, 3 runs (174 atoms): 40 to 44 s each on one H100.", "HSE06 relaxation and single point, in our DFT code, 3 runs (174 atoms): 22 to 27 s each on one H100.", "r²SCAN force constants by finite differences, in our DFT code, 4 runs (174 atoms): 210 to 450 s each on 8 vCPUs (AMD EPYC, AMD EPYC 9755, Intel Xeon).", "the molecule F₂ in each method, with its modes, in our DFT code (2 atoms): 341 s on 8 vCPUs (Intel Xeon).", "the molecule O₂ in each method, in our DFT code (2 atoms): 68 s on one H200.", "rough r²SCAN relaxations of a search, in our DFT code (174 atoms): 8 s on one H200.", "r²SCAN relaxation and single point, in our DFT code (174 atoms): 13 s on one H200.", "single points in HSE06, DD-PBE0, HISS, with the search for lower states, in our DFT code (174 atoms): 36 s on one H200.", "HSE06 relaxation and single point, in our DFT code (174 atoms): 19 s on one H200.", "single points in r²SCAN, HSE06, DD-PBE0, HISS, with the search for lower states, in our DFT code (174 atoms): 114 s on one H200.", "single points in HSE06, with the search for lower states, in our DFT code (174 atoms): 37 s on one H200."]}